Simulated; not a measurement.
{"formula": "Na2CaV4O12", "space_group": "P4/nbm", "property": "orbital make-up of the electronic states", "method": {"name": "r²SCAN, with Löwdin's projections of the states", "program": "our DFT code", "known_error": "In our tests on 61 crystals, our DFT code and VASP agreed within 0.05 eV on a centre and 1 point on a share nine times in ten, but another choice of orbitals often changes a share by 10 to 60% of itself, and typically moves a centre by 0.1 eV, or by 0.3 for an early metal's d and 0.7 for a metal's p."}, "notes": ["Our DFT code projects the states on free atoms' orbitals, made orthogonal by Löwdin's method, and our own script averages over energy, so counts and shares are approximate.", "A shell's centre is the mean energy of the middle 80% of its filled states, over all its element's atoms, and its marks are the means around their 10% and 90% points. Its count includes its share of the bonds, so a formally empty shell has one too.", "What a shell has below the lowest energy that is counted, as in the 2s bands of N, O and F, is left out, so its count can be short.", "Energies are from the valence-band top, and states are counted down to −12 eV. A shell may have gaps between its marks, so its centre is a mean and needn't be a level. Weight in a distant band can pull a mark far out, and the centre too.", "The shares of the highest filled and the lowest empty state are means over any states that are degenerate with them. Those within 0.3 eV can differ, since a flatter band nearby can outweigh that state.", "The rest of the states lies in shells that aren't named, such as most elements' outer s, or in no orbital, as between the atoms. Most metals' empty p shells aren't projected on, so their neighbours' counts and shares take in part of that weight.", "The empty d shell of Ca is projected on for the shares, and not for the counts.", "The d shell of Ca is wide enough to take in part of the neighbours' states, so its weight in the filled states can be too high.", "The remaining notes are on the crystal's structure and ground state.", "In a chromate or an alkali metal's vanadate, the gap in r²SCAN can be too wide, as four were by 15 to 23% in our tests."], "structure": {"origin_choice": 2, "cell": {"a": 10.351, "c": 4.943}, "sites": [["Na", "4e", 0, 0, 0], ["Ca", "2a", 0.25, 0.25, 0], ["V", "8l", 0.527, 0.25, 0.5], ["O", "8m", 0.1291, 0.8709, 0.3502], ["O", "16n", 0.0604, 0.1834, 0.2594]], "relaxed_in": "r²SCAN", "starting_structure": "a calculated one from the Materials Project"}, "values": {"filled_shells": {"V 3d": {"electrons_per_atom": 2.9, "centre_eV": -3.1, "lower_mark_eV": -4.1, "upper_mark_eV": -1.6}, "O 2p": {"electrons_per_atom": 4.8, "centre_eV": -2.07, "lower_mark_eV": -3.8, "upper_mark_eV": -0.5}}, "shares_within_0.3_eV_of_the_valence_band_top_percent": {"O 2p": 96, "V 3d": 2, "the rest": 1}, "shares_within_0.3_eV_of_the_conduction_band_bottom_percent": {"V 3d": 75, "O 2p": 20, "Ca 3d": 1, "the rest": 4}, "shares_of_the_highest_filled_state_percent": {"O 2p": 97, "V 3d": 2, "the rest": 1}, "shares_of_the_lowest_empty_state_percent": {"V 3d": 78, "O 2p": 17, "Ca 3d": 2, "the rest": 3}}, "ground_state": {"method": "r²SCAN", "program": "our DFT code", "energy_above_hull_meV_per_atom": 0, "magnetic_order": "none"}, "run_times": {"this_property": ["Our DFT code, r²SCAN single point with density of states, 2 runs (38 atoms, 45 k-points, 396-point k-mesh for the density of states): 36 to 57 s each on 16 vCPUs (AMD EPYC).", "Of these, the runs added for the analysis of the shells (methods run: r²SCAN) used 9.6 vCPU-minutes.", "Of these, the runs added for the analysis of the band edges (methods run: r²SCAN) used 15 vCPU-minutes.", "A calculation may also rest on runs that weren't added for it."]}}